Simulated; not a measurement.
{"formula": "La2MgRhO6", "space_group": "P-1", "property": "magnetic moments under pressure", "method": {"name": "r²SCAN, from cells of slightly less and more volume with the shape and atoms relaxed, at 0 K", "program": "dft", "known_error": "In our tests of r²SCAN on three strongly magnetic metals, the net moment's fall with pressure was within 12% of the measured one in two of them, but three times too small in YFe₂, and in 29 crystals whose d ln m/d ln V was 1 or more, another meta-GGA found no magnetic order in half, and typically differed by a factor of two in the rest."}, "notes": ["The remaining notes are on the crystal's structure and ground state.", "Without a U, r²SCAN can turn an insulating oxide or halide with moments into a metal.", "r²SCAN can give a metal moments that are too large, or that the real one lacks, and can choose the wrong order."], "caution": "Some of these results are doubtful; see the notes after them.", "values": {"log_moment_slope_with_log_volume": null, "hydrostatic_bulk_modulus_GPa": null}, "structure": {"cell": {"a": 5.495, "b": 5.516, "c": 5.531, "alpha": 60.91, "beta": 61.45, "gamma": 61.6}, "sites": [["La", "2i", 0.2456, 0.2501, 0.2559], ["Mg", "1a", 0, 0, 0], ["Rh", "1h", 0.5, 0.5, 0.5], ["O", "2i", 0.1866, 0.3204, 0.7232], ["O", "2i", 0.2313, 0.8148, 0.6813], ["O", "2i", 0.3337, 0.7468, 0.1733]], "relaxed_in": "r²SCAN", "starting_structure": "a calculated one from the Alexandria database"}, "ground_state": {"method": "r²SCAN", "program": "dft", "energy_above_hull_meV_per_atom": 9, "magnetic_order": "ferromagnetic"}, "notes_on_the_results": {"notes": ["Under pressure the cell's shape doesn't follow smoothly, so the numbers that follow may be far off, and don't count as results. With 2% less and more volume (steps of 0.02 in ln V), and the shape and atoms relaxed, in the same magnetic order, the pressure changes by +3.37 and −3.03 GPa, which is a bulk modulus of 160 GPa. Each 1% of volume changes a by 0.34%, b by 0.39% and c by 0.38%, and the angles too. The integral of the spin density's size, which is 0.11 μB per atom, changes by −0.25% when squeezed and by +0.30% when stretched, so d ln m/d ln V is 0.14. The net moment doesn't change.", "The remaining notes are on the crystal's structure and ground state.", "The crystal's relaxation began in space group R-3 with 10 atoms in the primitive cell, and didn't keep that symmetry.", "The crystal lies 9 meV per atom above another structure of this formula, a measured one (COD 1521886) in space group P2_1/c.", "The ground state leaves out spin–orbit coupling, which is strong on Rh, and can change or remove the moments, and with them the order and any gap."]}, "run_times": {"this_property": ["r²SCAN relaxation in a fixed cell, 11 runs (20 atoms, 360 k-points, spin-polarised): from 96 s (2 steps) to 3.3 min (7 steps) on 16 vCPUs (AMD EPYC), summing to 28 min."]}}